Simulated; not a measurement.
{"formula": "C8H14F2O5", "space_group": "P-1", "property": "relaxed structure and formation energy", "method": {"name": "r²SCAN+rVV10", "program": "dft", "known_error": "On molecular and organic crystals with hydrogen in our tests, none with a Hubbard U, it put 14 formation energies 0.1 eV per atom below their measured enthalpies, and made volumes 5% too small, on average. Its competing phases and elements may have used any of our builds. Put on one zero, their energies agreed within 0.13 meV per atom in nine of ten, but about one magnetic run in fifty ended in another state."}, "notes": ["The hull is built from a list of measured and predicted phases of these elements, in the same method. Most of those were relaxed by a learned potential and then loosely by DFT, which in a few left the potential's cell as it was.", "The formation energy leaves out zero-point energy, which matters with so much hydrogen.", "The cohesive energy is relative to free atoms, and not to free molecules.", "An organic compound can lie far above the hull and still keep, since its bonds change only over high barriers.", "The groups are judged by their atoms' distances, and leave out bonds to metals.", "A label such as C1 counts that element's sites, in the structure's order.", "The formation energy is relative to graphite, H₂ molecules, O₂ molecules and F₂ molecules.", "Our list of phases has no other structure of this formula, so none was compared.", "In a crystal of molecules, the gap in r²SCAN+rVV10 was typically 35 to 45% narrower than by G₀W₀ in our tests."], "values": {"formation_energy_eV_per_atom": -0.589, "energy_above_hull_meV_per_atom": 234, "cohesive_energy_eV_per_atom": 4.4, "band_gap_eV": 6.32, "gap_is_direct": false, "least_direct_gap_eV": 6.36, "density_g_per_cm3": 1.58, "volume_Å3_per_atom": 8.26, "magnetic_order": "none", "covalent_groups_of_non_metals_per_formula_unit": {"C8H14F2O5": 1}, "dimensions_of_bonding": 0, "is_polar": false, "nearest_neighbours_Å": {"H–O": 0.98, "C–H": 1.09, "C–F": 1.36, "C–O": 1.37}, "neighbours": {"C1": "3 H at 1.09 Å and 1 C at 1.50 Å", "C2 and C5": "2 H at 1.09 to 1.10 Å (108 to 109° apart), 1 O at 1.42 to 1.44 Å and 1 C at 1.50 to 1.51 Å (O–C–C 108 to 111°)", "C3": "2 F at 1.36 and 1.38 Å (106° apart) and 2 C at 1.52 and 1.53 Å", "C4, C7 and C8": "1 H at 1.09 to 1.10 Å, 1 O at 1.41 to 1.43 Å and 2 C at 1.51 to 1.53 Å", "C6": "1 H at 1.10 Å, 2 O at 1.37 and 1.45 Å and 1 C at 1.52 Å", "H1, H2, H3, H4, H5, H6, H7, H8, H9, H10 and H11": "1 C at 1.09 to 1.10 Å", "H12, H13 and H14": "1 O at 0.98 to 0.99 Å, facing 1 O at 1.69 to 1.75 Å (O–H···O 157 to 172°)", "O1 and O2": "2 C at 1.37 to 1.45 Å (114° apart)", "O3, O4 and O5": "1 H at 0.98 to 0.99 Å and 1 C at 1.41 to 1.42 Å", "F1 and F2": "1 C at 1.36 to 1.38 Å"}, "lowest_mixture_of_other_formulas": [{"formula": "(H3O)F", "space_group": "Pnma", "share_of_atoms": 0.345, "formation_energy_eV_per_atom": -1.363, "structure_is_from": "the Materials Project"}, {"formula": "H2O", "space_group": "R-3", "share_of_atoms": 0.31, "formation_energy_eV_per_atom": -1.067, "structure_is_from": "the Materials Project"}, {"formula": "C", "share_of_atoms": 0.259}, {"formula": "CH4", "space_group": "I-43m", "share_of_atoms": 0.086, "formation_energy_eV_per_atom": -0.258, "structure_is_from": "the Materials Project"}], "energy_above_that_mixture_meV_per_atom": 234}, "structure": {"cell": {"a": 6.67, "b": 8.357, "c": 9.259, "alpha": 82.47, "beta": 71.98, "gamma": 78.32}, "sites": [["C", "2i", 0.0125, 0.3342, 0.2963], ["C", "2i", 0.0514, 0.7277, 0.5387], ["C", "2i", 0.2633, 0.1723, 0.8744], ["C", "2i", 0.3381, 0.3188, 0.9098], ["C", "2i", 0.3579, 0.9285, 0.7195], ["C", "2i", 0.3613, 0.7167, 0.3282], ["C", "2i", 0.4435, 0.0589, 0.7707], ["C", "2i", 0.456, 0.4057, 0.7615], ["H", "2i", 0.0255, 0.4637, 0.284], ["H", "2i", 0.0596, 0.2936, 0.5198], ["H", "2i", 0.0551, 0.8594, 0.5273], ["H", "2i", 0.1039, 0.6826, 0.7589], ["H", "2i", 0.1676, 0.2659, 0.238], ["H", "2i", 0.1964, 0.4032, 0.9703], ["H", "2i", 0.249, 0.7717, 0.2627], ["H", "2i", 0.2512, 0.9863, 0.6513], ["H", "2i", 0.2657, 0.8643, 0.8212], ["H", "2i", 0.3496, 0.4521, 0.6904], ["H", "2i", 0.4434, 0.9984, 0.1657], ["H", "2i", 0.4573, 0.3752, 0.2796], ["H", "2i", 0.4877, 0.1801, 0.4689], ["H", "2i", 0.4915, 0.3487, 0.0497], ["O", "2i", 0.2623, 0.6417, 0.4658], ["O", "2i", 0.4536, 0.846, 0.3607], ["O", "2i", 0.4752, 0.2575, 1.0004], ["O", "2i", 0.4675, 0.4658, 0.199], ["O", "2i", 0.4709, 0.184, 0.367], ["F", "2i", 0.1038, 0.2305, 0.8057], ["F", "2i", 0.1725, 0.086, 0.0059]], "relaxed_in": "r²SCAN+rVV10", "before_relaxation": {"source": "a measured one from the Crystallography Open Database", "space_group": "P-1", "cell": {"a": 6.978, "b": 8.357, "c": 9.381, "alpha": 82.85, "beta": 71.23, "gamma": 77.9}, "sites": [["C", "2i", 0.0091, 0.3303, 0.3096], ["C", "2i", 0.0656, 0.7372, 0.5315], ["C", "2i", 0.266, 0.1768, 0.8712], ["C", "2i", 0.3362, 0.322, 0.9075], ["C", "2i", 0.3602, 0.9306, 0.7188], ["C", "2i", 0.3686, 0.7206, 0.3254], ["C", "2i", 0.44, 0.0601, 0.7708], ["C", "2i", 0.4563, 0.4048, 0.7619], ["H", "2i", 0.0153, 0.4465, 0.309], ["H", "2i", 0.0288, 0.2745, 0.5244], ["H", "2i", 0.0695, 0.8552, 0.5299], ["H", "2i", 0.0855, 0.6811, 0.7448], ["H", "2i", 0.1467, 0.2698, 0.2602], ["H", "2i", 0.2145, 0.4018, 0.9629], ["H", "2i", 0.2714, 0.7677, 0.2662], ["H", "2i", 0.2725, 0.9833, 0.6552], ["H", "2i", 0.2748, 0.873, 0.8075], ["H", "2i", 0.3632, 0.4527, 0.6997], ["H", "2i", 0.4609, 0.9935, 0.1732], ["H", "2i", 0.4632, 0.3914, 0.2635], ["H", "2i", 0.4876, 0.1907, 0.45], ["H", "2i", 0.4975, 0.3366, 0.028], ["O", "2i", 0.2684, 0.6485, 0.4616], ["O", "2i", 0.4576, 0.8473, 0.3591], ["O", "2i", 0.4616, 0.259, 0.9999], ["O", "2i", 0.4688, 0.4692, 0.1971], ["O", "2i", 0.4736, 0.1845, 0.3653], ["F", "2i", 0.1181, 0.2355, 0.8015], ["F", "2i", 0.1726, 0.0935, 0.0001]]}}, "measured": ["Measured at 150 K: a = 6.978 Å, b = 8.357 Å, c = 9.381 Å, α = 82.85°, β = 71.23° and γ = 77.90° (Audouard et al., Organic & biomolecular chemistry, 2004; COD 7150331). The relaxed volume is 5.2% smaller. In the measured cell, the relaxed fractional coordinates put every atom but H within 0.14 Å of its measured place, and every H within 0.29 Å. A measured place of H is often rough, above all where it was found with X-rays, which hardly see H and put it too near the atom that it is bonded to."], "notes_on_the_results": {"notes": ["DFT reaches this structure both by itself and after a learned potential has taken the relaxation's first steps. No distortion of lower symmetry was looked for, except any that an order of spins or orbitals brings, so the crystal may be unstable against one.", "Its volume ends 5% smaller than in the measured structure from which it began. The calculation leaves out thermal and zero-point expansion.", "The strongest bonds, judged by their lengths, form separate C₈H₁₄O₅F₂ groups, and the shortest contact between those is H–O at 1.69 Å. Between atoms other than H it is O–O at 2.65 Å.", "No moments survive from a start with parallel spins.", "The band gap is indirect, from Γ to the zone-boundary point k = (0, 0.5, 0.5). The least direct gap lies at a point near k = (0.33, 0.5, 0.5). Here k is in the reciprocal axes of the conventional cell."]}, "run_times": {"relaxation_and_ground_state": ["The learned potential PET-MAD, first guess at the structure, which DFT may not use (58 atoms): 39 s on 4 vCPUs (AMD EPYC).", "r²SCAN+rVV10 single point, 2 runs (58 atoms, 24 k-points, spin-polarised): 12 to 15 s each on 16 vCPUs (AMD EPYC).", "r²SCAN+rVV10 relaxation, 5 runs (58 atoms): from 10 s (24 k-points, 2 steps) to 35 s (24 k-points, 15 steps) on 16 vCPUs (AMD EPYC), summing to 93 s.", "r²SCAN+rVV10 single point with band energies, 3 runs (58 atoms, 24 k-points): from 20 s (bands at 59 k-points) to 26 s (bands at 104 k-points) on 16 vCPUs, summing to 71 s.", "Together these used 54 vCPU-minutes."]}}